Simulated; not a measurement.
{"title": "A matched pair for the selective deposition of Ru: Ru(tmm)(CO)₃, with SiMe₃(NMe₂) as the inhibitor, on H-terminated SiGe and on SiO₂", "precursor": "Ru(tmm)(CO)₃ [tricarbonyl(trimethylenemethane)ruthenium]", "inhibitor": "SiMe₃(NMe₂) [(dimethylamino)trimethylsilane]", "co-reactant": "H₂ [hydrogen]", "series": ["Selective deposition: Ru(tmm)(CO)₃ [tricarbonyl(trimethylenemethane)ruthenium], after SiMe₃(NMe₂) [(dimethylamino)trimethylsilane], on two surfaces. The first is each member in turn, and the second is amorphous SiO₂ with 4.1 OH per nm²"], "method": "Plane-wave PAW DFT, on periodic slabs. Learned potentials quenched any glass and proposed the poses and paths, and r²SCAN+rVV10 refined the lowest, so it gives the structures, bond lengths and charges. The other functionals' energies are single points on those structures, with hybrids only where the slab has a gap. A lower pose or path may exist, and only a few sorts of first reaction were searched. On a layer those were up to three sorts at what is left of the surface, and one attack on the inhibitor.", "known_errors": "Such calculations failed our test of whether they predict a measured selectivity. A kinetic rule, which we fixed beforehand, turned their energies into a call of growth on one surface, on the other, or with no selectivity. It was right for 22 of 50 published cases (44%), where always saying “no selectivity” is right for 25. Of the 25 selective cases it got 6 and had 3 backwards, and it called 9 of the other 25 selective. Where all the functionals agreed it was right for 19 of 38. On 24 further cases it got 11, as does that same guess. This tests the slabs, the energies and that rule together, and says nothing of any one energy's accuracy. The simpler comparisons of rates that are given here weren't tested themselves, and neither they nor the methods' agreement should be read as a forecast of whether or where a film grows. Each surface is one small, ideal patch, which is taken to stay as it is. A rate is that of the most reactive site that was found, however scarce, so a face with few such sites can seem as reactive as one with many. Steps, grain boundaries, dirt, later reactions, the precursor's decomposition in the gas and the growth of nuclei are left out, so a ratio of first steps' rates isn't a film's selectivity. This method's transition states missed our check against measurements: r²SCAN+rVV10 put 18 of 19, mostly of small molecules on silicon and metals, lower against the gas than experiments do, and was off by 0.38 eV on average (76% of their mean size, or 3.7 decades in a rate at 250 °C), and rev-vdW-DF2 by 0.30 eV (59%). A second check judged r²SCAN+rVV10's mean errors by pass marks that we fixed beforehand. Its measurements are mostly of small molecules, and its desorptions mostly of weakly bound ones, near 200 K. The 55 free-energy barriers to desorption from metals were 22% off, mostly too high, which passes, but is no better than guessing one value for all (rev-vdW-DF2 was 30% off, mostly too low, and misses). Without Au and Ag r²SCAN+rVV10's error is 32%, which would miss. The 31 on bare oxides and graphite were 18% off, which passes (rev-vdW-DF2 was 29% off, and misses). The 20 prefactors of desorption were 1.5 decades off, mostly too high, which only just passes, but is no better than guessing one value for all. The 16 free-energy barriers to a first reaction on metals were 26% off, mostly too low, which misses (rev-vdW-DF2 was 26% off, mostly too low, and misses). The 14 free-energy barriers to a layer's decomposition on metals were 51% off, mostly too high, which misses, and is no better than guessing one value for all (rev-vdW-DF2 was 50% off, and misses). The worst was four times too high, in a perfect layer that left its fragments no free site, and 3 more layers gave no value. The 10 chances that a precursor reacts at a collision were 4.2 decades off, too high in 8, which misses, and is no better than guessing one value for all (rev-vdW-DF2 was 4.0 decades off, too high in 8, and misses). About half of those references are our estimates from the dose that saturates a face, whereas the calculation is for its best site. The 12 chances that H₂ or CH₄ reacts at a collision with a metal were 1.6 decades off, too high in 12, which passes (rev-vdW-DF2 was 1.0 decades off, too high in 10, and passes). The 43 full layers' densities were 27% off, which misses. On metals the outcome was right for 42 of 43 molecules that react on heating, and 18 of 27 that leave whole, which misses. Another 5 of its slowest cases hadn't ended. No rate was checked for a precursor of Mo, Ru or Hf, on a native oxide, or for any precursor on a layer. Our H-terminated SiGe(100) is taken to keep all its H, but a dimer's loss of H₂ costs only 1.7 eV on average in r²SCAN+rVV10. So a hot face has some bare dimers, whose reactions are left out, and can outweigh those that are given. The SiO₂ slab isn't in its lowest form. The values here count from the slab as it was prepared, unless they say otherwise.", "definitions": "Energies are electronic ones, in eV, with no zero-point term. A binding energy, a top and a reaction energy count from the surface and the molecule apart, and are negative where they lie lower. A reaction's top is its highest saddle, or what stands in for one, and its products may lie higher still. Its barrier is that top above the whole molecule's bound state, as it's given. No barrier was searched between that state and the gas or a path's start, so the desorption barrier is taken as the binding's size. A reaction's values are those of the site where its path was followed, and its product may lie lower at another. A table of the fastest reaction's rates takes each method's own fastest at each temperature. But on a layer each reaction's way in from the gas was followed too, and gives the top where it's the harder step. A layer's loss counts from the intact layer, with any co-reactant apart. It's that of one of the better-held molecules, so a weaker one may go sooner, and the last ones later. A method that has no value for it is given r²SCAN+rVV10's in the fates. Those and the uptakes are a freshly dosed layer's, before any co-reactant. A star marks what is bound to the surface, and ·H a molecule or ligand that has taken up a hydrogen.", "rates": {"about": "Rates are by transition-state theory, from each named method's energies on r²SCAN+rVV10's structures, with a value for each temperature. The spread is the range of the methods' logarithms. rev-vdW-DF2 and optB88-vdW are close kin, so their agreement shows little. Gases are ideal, with their translation, rigid rotation, symmetry number and spin. Calculated vibrations are r²SCAN+rVV10's harmonic ones, of the whole molecule and of the surface's light atoms that it engages. A small imaginary one counts as real, and any under 50 cm⁻¹ is raised to that. Estimated vibrations come from a rule of ours, which turns a gas's rigid motions into soft vibrations and is fitted to calculated ones, so their prefactors are only typical ones. On 919 calculated states, most of them outside that fit, it misses the free energy's thermal part by 12% on average (about 13-fold in a rate at 280 °C), and by far more with bulky ligands, so it's shifted to match a like calculated state where there is one. For a bulky precursor that is bonded or reacting on an insulator's layer, that shift instead comes from fits of ours to how tightly its structure is held, made on about 4,000 calculated states. With each face left out in turn, they miss those states' thermal part by 5% on average (about threefold in a rate at 250 °C). They're less sure in the most crowded states, and at a top that is no saddle. Every site is taken to cover 0.2 nm², to match the calculated one, to ignore its neighbours and to trap each molecule that strikes it while it's empty. Desorption follows from that by detailed balance. “At once” marks a constant over kT/h, about 10¹³ s⁻¹, where this theory fails and no spread is given. A reaction's rate is how fast an unreacted site is converted for good, if that were its only reaction. A product can fall back until its by-product leaves, or until a further step uses it up, which is assumed to take a second. Only the time that a site spends unreacted is counted, so a rate can exceed that step's. A layer's group that leaves as a molecule counts as lost only once it's in the gas. The rate includes the wait for a molecule, so it can't exceed the collisions, and methods that all reach that limit may still differ on the barrier. Tunnelling, other conformers and a weakly bound molecule's free gliding are left out, so the spread isn't the whole error. These are single steps on an ideal face, and not rates of growth.", "celsius": [150, 250, 350], "pressures_Pa": {"precursor": 10, "inhibitor": 100, "co-reactant": 100}}, "surfaces": {"H-terminated SiGe": {"is": "Si₀.₅Ge₀.₅(100)-(2×1), with one H on each dimer atom", "note": "The alloy is one random arrangement, with each layer half Ge and every dimer Si–Ge, whereas Ge gathers at a real face.", "slab's_band_edges_from_the_vacuum_eV": {"r²SCAN+rVV10": {"highest_filled": -5.06, "lowest_empty": -3.38}, "HSE06-D3(BJ)": {"highest_filled": -5.27, "lowest_empty": -3.2}}}, "SiO₂": {"is": "amorphous SiO₂ with 4.1 OH per nm²", "note": "This is one patch of 1.5 nm² of one glass, whose sites differ from each other and from other patches'. It has strained small rings, and hollows about 5 Å deep.", "its_form_here": "These are the values of another form of the surface, 0.02 eV below the prepared one in r²SCAN+rVV10, to which it relaxed once a molecule was taken off.", "slab's_band_edges_from_the_vacuum_eV": {"r²SCAN+rVV10": {"highest_filled": -7.92, "lowest_empty": -1.73}, "HSE06-D3(BJ)": {"highest_filled": -8.86, "lowest_empty": -1.55}}}}, "precursor_on_the_clean_surfaces": {"H-terminated SiGe": {"cell": "1.22 nm², 80 atoms before the gas, 2×2 k-points and 540 eV", "whole_molecule": {"held_by": "no bond or hydrogen bond, going by distances", "shortest_distances_Å": {"its H to the face's H": 2.17}, "binding_energy_eV": {"r²SCAN+rVV10": -0.42, "rev-vdW-DF2": -0.39, "optB88-vdW": -0.55, "HSE06-D3(BJ)": -0.54, "ωB97M-V": -0.52, "spread": "0.16 eV (38%)"}, "vibrations": "calculated", "desorption": {"log10_rate_constant_per_second": {"r²SCAN+rVV10": ["at once", "at once", "at once"], "rev-vdW-DF2": ["at once", "at once", "at once"], "optB88-vdW": [11.5, 12.6, "at once"], "HSE06-D3(BJ)": [11.6, 12.6, "at once"], "ωB97M-V": [11.9, 12.9, "at once"]}}}, "fastest_reaction_by_r²SCAN+rVV10_at_250_C": {"equation": "Ge–H* + Ru(tmm)(CO)₃ → Ge–Ru(CO)₃(tmm·H)*", "doubts": ["Some of these results are doubtful; see the notes after them."], "sort": "addition of the face's Ge–H to its tmm ligand and its Ru", "lengths_at_its_top_Å": {"Ge–H, parting": 1.97, "H–C, forming": 1.27, "Ru–Ge, forming": 4.49}, "reaction_energy_eV": {"r²SCAN+rVV10": -1.67, "rev-vdW-DF2": -1.55, "optB88-vdW": -1.77, "HSE06-D3(BJ)": -1.9, "ωB97M-V": -1.84, "spread": "0.35 eV (21%)"}, "vibrations": "calculated", "log10_prefactor_per_second_at_250_C": 13.4, "notes_on_the_results": {"doubts": ["An approximate top stands in for its transition state, so its rate is rough.", "Its saddle is DFT's version of a proposed path's top, and wasn't joined to the reactants and the product, so a higher one may lie on the way.", "Its reaction energy is that of a lower form of the product, to which no way was calculated."]}}, "other_reactions": [{"equation": "Si–H* + Ru(tmm)(CO)₃ → Si–Ru(CO)₃(tmm·H)*", "doubts": ["Its top is the highest structure on the lowest way through all that DFT's search calculated, and may be no true saddle.", "Some of these results are doubtful; see the notes after them."], "r²SCAN+rVV10": {"reaction_energy_eV": -1.56}, "notes_on_the_results": {"doubts": ["Its reaction energy is that of a lower form of the product, to which no way was calculated."]}}, {"equation": "Ru(tmm)(CO)₃ → Ru(tmm)(CO)₂* + CO", "r²SCAN+rVV10": {"reaction_energy_with_the_by_product_in_the_gas_eV": 0.57}}]}, "SiO₂": {"cell": "1.45 nm², 101 atoms before the gas, 1×1 k-points and 540 eV", "whole_molecule": {"held_by": "1 hydrogen bond between its O and the face's H", "shortest_distances_Å": {"its O to the face's H": 2.04}, "bader_charge_of_the_bound_molecule_e": 0.04, "binding_energy_eV": {"r²SCAN+rVV10": -0.86, "rev-vdW-DF2": -0.73, "optB88-vdW": -1.06, "HSE06-D3(BJ)": -0.93, "ωB97M-V": -0.89, "spread": "0.33 eV (38%)"}, "vibrations": "calculated", "desorption": {"log10_prefactor_per_second_at_250_C": 17.6, "log10_rate_constant_per_second": {"r²SCAN+rVV10": [8.8, 10.5, 11.6], "rev-vdW-DF2": [10.3, 11.7, 12.7], "optB88-vdW": [6.3, 8.5, 9.9], "HSE06-D3(BJ)": [7.9, 9.8, 11.0], "ωB97M-V": [8.4, 10.2, 11.4], "spread": [4.0, 3.2, 2.8]}}}, "fastest_reaction_by_r²SCAN+rVV10_at_250_C": {"equation": "O–H* + Ru(tmm)(CO)₃ → O–Ru(CO)₃(tmm·H)*", "doubts": ["Some of these results are doubtful; see the notes after them."], "sort": "addition of the face's O–H to its tmm ligand and its Ru", "lengths_at_its_top_Å": {"O–H, parting": 1.51, "H–C, forming": 1.3, "Ru–O, forming": 3.41}, "bader_charge_of_the_gas's_atoms_at_its_end_e": 0.73, "reaction_energy_eV": {"r²SCAN+rVV10": -1.23, "rev-vdW-DF2": -1.05, "optB88-vdW": -1.39, "HSE06-D3(BJ)": -1.19, "ωB97M-V": -1.33, "spread": "0.34 eV (28%)"}, "vibrations": "calculated", "log10_prefactor_per_second_at_250_C": 12.0, "notes_on_the_results": {"doubts": ["By r²SCAN+rVV10 at 250 °C its product mostly falls back, so its rate rests on the assumed further step, and would be higher if that is quicker.", "Its reaction energy is that of a lower form of the product, to which no way was calculated."]}}, "other_reactions": [{"equation": "Ru(tmm)(CO)₃ → Ru(tmm)(CO)₂* + CO", "doubts": ["Some of these results are doubtful; see the notes after them."], "r²SCAN+rVV10": {"reaction_energy_with_the_by_product_in_the_gas_eV": 0.93}, "notes_on_the_results": {"doubts": ["Its saddle is very loose, or another motion's."]}}]}}, "inhibitor_on_the_clean_surfaces": {"H-terminated SiGe": {"cell": "1.22 nm², 80 atoms before the gas, 2×2 k-points and 510 eV", "whole_molecule": {"held_by": "no bond or hydrogen bond, going by distances", "shortest_distances_Å": {"its N to the face's H": 2.22}, "binding_energy_eV": {"r²SCAN+rVV10": -0.46, "rev-vdW-DF2": -0.46, "optB88-vdW": -0.62, "HSE06-D3(BJ)": -0.59, "ωB97M-V": -0.54, "spread": "0.16 eV (35%)"}, "vibrations": "calculated", "desorption": {"log10_rate_constant_per_second": {"r²SCAN+rVV10": [12.6, "at once", "at once"], "rev-vdW-DF2": [12.6, "at once", "at once"], "optB88-vdW": [10.7, 11.9, 12.7], "HSE06-D3(BJ)": [11.1, 12.2, 12.9], "ωB97M-V": [11.7, 12.7, "at once"], "spread": [1.9, null, null]}}}, "fastest_reaction_by_r²SCAN+rVV10_at_250_C": {"equation": "Ge–H* + SiMe₃(NMe₂) → Ge–SiMe₃* + HNMe₂", "sort": "exchange of its NMe₂ with the face's Ge–H", "lengths_at_its_top_Å": {"Ge–H, parting": 2.42, "H–N, forming": 1.02, "Si–Ge, forming": 2.82}, "reaction_energy_with_the_by_product_in_the_gas_eV": {"r²SCAN+rVV10": -0.07, "rev-vdW-DF2": -0.12, "optB88-vdW": -0.18, "HSE06-D3(BJ)": -0.32, "ωB97M-V": -0.08, "spread": "0.25 eV"}, "desorption_barrier_of_the_by_product_eV": {"r²SCAN+rVV10": 0.31, "rev-vdW-DF2": 0.3, "optB88-vdW": 0.4, "HSE06-D3(BJ)": 0.35, "ωB97M-V": 0.35, "spread": "0.10 eV (32%)"}, "vibrations": "calculated", "log10_prefactor_per_second_at_250_C": 11.0}, "other_reactions": [{"equation": "Si–H* + SiMe₃(NMe₂) → Si–SiMe₃* + HNMe₂", "r²SCAN+rVV10": {"reaction_energy_with_the_by_product_in_the_gas_eV": 0.09}}, {"equation": "Si–H* + SiMe₃(NMe₂) → Si–NMe₂* + SiHMe₃", "r²SCAN+rVV10": {"reaction_energy_with_the_by_product_in_the_gas_eV": -0.09}}]}, "SiO₂": {"cell": "1.45 nm², 101 atoms before the gas, 1×1 k-points and 540 eV", "whole_molecule": {"held_by": "1 hydrogen bond between its N and the face's H", "shortest_distances_Å": {"its N to the face's H": 1.61}, "its_most_stretched_bond": "Si–N, by 3%", "bader_charge_of_the_bound_molecule_e": 0.12, "binding_energy_eV": {"r²SCAN+rVV10": -1.08, "rev-vdW-DF2": -1.06, "optB88-vdW": -1.3, "HSE06-D3(BJ)": -1.18, "ωB97M-V": -1.06, "spread": "0.24 eV (22%)"}, "vibrations": "calculated", "desorption": {"log10_prefactor_per_second_at_250_C": 18.4, "log10_rate_constant_per_second": {"r²SCAN+rVV10": [6.5, 8.8, 10.3], "rev-vdW-DF2": [6.8, 9.0, 10.5], "optB88-vdW": [4.0, 6.7, 8.6], "HSE06-D3(BJ)": [5.4, 7.9, 9.6], "ωB97M-V": [6.9, 9.1, 10.6], "spread": [2.9, 2.4, 2.0]}}}, "fastest_reaction_by_r²SCAN+rVV10_at_250_C": {"equation": "O–H* + SiMe₃(NMe₂) → O–SiMe₃* + HNMe₂", "doubts": ["Some of these results are doubtful; see the notes after them."], "sort": "exchange of its NMe₂ with the face's O–H", "lengths_at_its_top_Å": {"O–H, parting": 2.16, "H–N, forming": 1.02, "Si–O, forming": 1.93}, "reaction_energy_with_the_by_product_in_the_gas_eV": {"r²SCAN+rVV10": -0.99, "rev-vdW-DF2": -0.92, "optB88-vdW": -1.02, "HSE06-D3(BJ)": -1.01, "ωB97M-V": -1.0, "spread": "0.10 eV (10%)"}, "desorption_barrier_of_the_by_product_eV": {"r²SCAN+rVV10": 0.51, "rev-vdW-DF2": 0.47, "optB88-vdW": 0.66, "HSE06-D3(BJ)": 0.54, "ωB97M-V": 0.54, "spread": "0.19 eV (37%)"}, "vibrations": "calculated", "log10_prefactor_per_second_at_250_C": 12.1, "notes_on_the_results": {"doubts": ["An approximate top stands in for its transition state, so its rate is rough.", "Its top is a saddle that a separate search of ours found, and wasn't converged again here."]}}}}, "inhibitor_layers": {"H-terminated SiGe": {"form": "a layer of SiC₃H₉ from SiMe₃(NMe₂), held by Si–Ge bonds, in place of some of the face's H (SiMe₃(NMe₂) + H* → SiC₃H₉* + C₂H₇N)", "molecules_in_the_cell": 3, "molecules_per_nm2": 2.4, "height_Å": 4.4, "bonds_to_the_face": {"Si–Ge": {"for_each_molecule": 1.0, "mean_Å": 2.4}}, "share_of_the_face_hidden_from_above": 0.74, "widest_opening_from_above_Å": 3.9, "widest_opening_with_one_missing_Å": 4.3, "energy_of_adding_the_first_eV": {"r²SCAN+rVV10": -0.08, "rev-vdW-DF2": -0.14, "optB88-vdW": -0.2, "HSE06-D3(BJ)": -0.33, "ωB97M-V": -0.09, "spread": "0.25 eV"}, "notes_on_the_results": {"doubts": ["By r²SCAN+rVV10 this form wouldn't be taken up in 100 s at 100 Pa and then stay for a second, between 100 and 300 °C, so the layer may not form."]}}, "SiO₂": {"form": "a layer of SiC₃H₉ from SiMe₃(NMe₂), held by Si–O bonds, in place of some of the face's H (SiMe₃(NMe₂) + H* → SiC₃H₉* + C₂H₇N)", "molecules_in_the_cell": 4, "molecules_per_nm2": 2.8, "height_Å": 3.1, "bonds_to_the_face": {"Si–O": {"for_each_molecule": 1.0, "mean_Å": 1.67}}, "share_of_the_face_hidden_from_above": 0.79, "widest_opening_from_above_Å": 3.2, "widest_opening_with_one_missing_Å": 5.1, "face's_protons_left_in_the_cell": {"O–H": 2}, "energy_of_adding_the_first_eV": {"r²SCAN+rVV10": -1.06, "rev-vdW-DF2": -0.97, "optB88-vdW": -1.11, "HSE06-D3(BJ)": -1.12, "ωB97M-V": -1.06, "spread": "0.15 eV (14%)"}, "loss_by_heat": {"equation": "C₃H₉OSi* + H* → C₃H₁₀OSi", "doubts": ["Some of these results are doubtful; see the notes after them."], "reaction_energy_with_the_by_product_in_the_gas_eV": {"r²SCAN+rVV10": 2.16, "rev-vdW-DF2": 1.95, "optB88-vdW": 2.21, "HSE06-D3(BJ)": 2.31, "ωB97M-V": 2.17, "spread": "0.36 eV (17%)"}, "vibrations": "calculated and estimated", "log10_rate_per_molecule_per_second": {"r²SCAN+rVV10": [-5.6, -1.4, 1.1], "rev-vdW-DF2": [-3.7, -0.4, 1.9], "optB88-vdW": [-6.0, -1.5, 1.2], "HSE06-D3(BJ)": [-7.2, 0.2], "ωB97M-V": [-5.7, -1.7, 0.8]}, "notes_on_the_results": {"doubts": ["Its top has no imaginary vibration among the atoms that were moved, so it's very flat, or needs more of the face to move.", "A path with a saddle 0.28 eV lower was passed over, for its poorer product or its other stages.", "The step C₃H₉OSi* + H* → C₃H₁₀OSi uses up a cell's 2 remaining acidic H, so by itself it can take at most 2 of its 4 molecules, and only thins the layer.", "The layer is crowded, in that its weakest molecule gains 0.4 eV less than a lone one in r²SCAN+rVV10. Any one molecule's loss can relieve that, so a fast loss may only thin the layer."]}}, "loss_by_H₂": {"equation": "C₃H₉Si* + H₂ → C₃H₁₀Si + H*", "doubts": ["Some of these results are doubtful; see the notes after them."], "reaction_energy_with_the_by_product_in_the_gas_eV": {"rev-vdW-DF2": 1.13, "optB88-vdW": 1.4, "HSE06-D3(BJ)": 1.21, "ωB97M-V": 1.29}, "vibrations": "calculated", "log10_rate_per_molecule_per_second": {"rev-vdW-DF2": [-24.9, -19.4, -15.7], "optB88-vdW": [-25.6, -20.0, -16.1], "HSE06-D3(BJ)": [-25.7, -16.2], "ωB97M-V": [-27.4, -21.4, -17.4]}, "notes_on_the_results": {"doubts": ["The layer is crowded, in that its weakest molecule gains 0.4 eV less than a lone one in r²SCAN+rVV10. Any one molecule's loss can relieve that, so a fast loss may only thin the layer."]}}}}, "precursor_on_a_full_layer": {"H-terminated SiGe": "It wasn't calculated, since this layer isn't shown to stay at any of these temperatures, by any of the methods.", "SiO₂": {"note": "These take the layer as given, though r²SCAN+rVV10 doesn't show it to stay at 350 °C.", "cell": "1.45 nm², with 149 atoms in the slab and its layer, 1×1 k-points and a cutoff of 540 eV", "not_searched": ["No attack on the inhibitor was searched, since none of the usual sorts suits it and this precursor."], "whole_molecule": {"held_by": "no bond or hydrogen bond, going by distances", "shortest_distances_Å": {"its O to the face's Si": 3.42}, "height_of_its_Ru_above_the_undisturbed_layer's_highest_heavy_atom_Å": 1.5, "bader_charge_of_the_bound_molecule_e": -0.02, "binding_energy_eV": {"r²SCAN+rVV10": -0.53, "rev-vdW-DF2": -0.45, "optB88-vdW": -0.72, "HSE06-D3(BJ)": -0.57, "ωB97M-V": -0.59, "spread": "0.27 eV (51%)"}, "vibrations": "estimated", "desorption": {"log10_rate_constant_per_second": {"r²SCAN+rVV10": [12.6, "at once", "at once"], "rev-vdW-DF2": ["at once", "at once", "at once"], "optB88-vdW": [10.3, 11.7, 12.6], "HSE06-D3(BJ)": [12.1, "at once", "at once"], "ωB97M-V": [11.8, 12.9, "at once"]}}}, "other_reactions": [{"equation": "O–H* + Ru(tmm)(CO)₃ → O–Ru(CO)₃(tmm·H)*", "doubts": ["Some of these results are doubtful; see the notes after them."], "r²SCAN+rVV10": {"reaction_energy_eV": 1.49}, "notes_on_the_results": {"doubts": ["At 250 °C its product mostly falls back.", "Its saddle wasn't followed down to the reactants and the products."]}}]}}, "precursor_on_a_layer_with_one_molecule_missing": {"H-terminated SiGe": "It wasn't calculated, since this layer isn't shown to stay at any of these temperatures, by any of the methods.", "SiO₂": {"note": "These take the layer as given, though r²SCAN+rVV10 doesn't show it to stay at 350 °C.", "cell": "1.45 nm², with 137 atoms in the slab and its layer, 1×1 k-points and a cutoff of 540 eV", "not_searched": ["No attack on the inhibitor was searched, since none of the usual sorts suits it and this precursor."], "whole_molecule": {"held_by": "no bond or hydrogen bond, going by distances", "shortest_distances_Å": {"its H to the face's Si": 3.04}, "height_of_its_Ru_above_the_undisturbed_layer's_highest_heavy_atom_Å": 0.5, "bader_charge_of_the_bound_molecule_e": -0.01, "binding_energy_eV": {"r²SCAN+rVV10": -0.66, "rev-vdW-DF2": -0.52, "optB88-vdW": -0.85, "HSE06-D3(BJ)": -0.64, "ωB97M-V": -0.72, "spread": "0.33 eV (50%)"}, "vibrations": "estimated", "desorption": {"log10_prefactor_per_second_at_250_C": 17.6, "log10_rate_constant_per_second": {"r²SCAN+rVV10": [11.0, 12.3, "at once"], "rev-vdW-DF2": [12.6, "at once", "at once"], "optB88-vdW": [8.8, 10.5, 11.6], "HSE06-D3(BJ)": [12.4, "at once"], "ωB97M-V": [10.4, 11.8, 12.7]}}}, "fastest_reaction_by_r²SCAN+rVV10_at_250_C": {"equation": "O–H* + Ru(tmm)(CO)₃ → O–Ru(CO)₃(tmm·H)*", "doubts": ["Some of these results are doubtful; see the notes after them."], "sort": "addition of the face's O–H to its tmm ligand and its Ru", "lengths_at_its_top_Å": {"O–H, parting": 1.6, "H–C, forming": 1.22, "Ru–O, forming": 3.1}, "reaction_energy_eV": {"rev-vdW-DF2": 0.03, "optB88-vdW": -0.38, "HSE06-D3(BJ)": -0.05, "ωB97M-V": -0.35}, "vibrations": "estimated", "log10_prefactor_per_second_at_250_C": 12.5, "notes_on_the_results": {"doubts": ["By r²SCAN+rVV10 at 250 °C its product mostly falls back, so its rate rests on the assumed further step, and would be higher if that is quicker."]}}, "other_reactions": [{"equation": "Ru(tmm)(CO)₃ → Ru(tmm)(CO)₂* + CO", "r²SCAN+rVV10": {"reaction_energy_with_the_by_product_in_the_gas_eV": 1.1}}]}}, "comparison": {"about": "These are calculated steps on ideal slabs, and no forecast of whether or where a film grows, even where the methods agree. A rule that we built on such steps called 22 of 50 published cases of selective deposition rightly (44%), where always saying “no selectivity” gets 25. What follows comes from the same states as the rates above. The precursor's uptake is how often an empty site gains it for at least a second. Where the bound molecule stays that long, every collision is assumed to count, less any that a calculated saddle before that state turns back. Otherwise it's the collisions times the chance of its likeliest reaction that leaves its central atom there. It has a range where a product can fall back or carry that atom off, or where the whole molecule, if it ignored its neighbours, would fill most sites but leaves within a second, as the further step that uses that state up takes a second or no time. Where r²SCAN+rVV10 has a by-product leave within that second, its calculated exit is the further step, and gives no range. By our own criterion the inhibitor stays where a lone molecule takes the layer's form within 100 s at 100 Pa, and then can't return to the gas within a second. A form that loses an H to a metal, or an acidic one to a bare metallic nitride's N or a metal's adsorbed O (whose hop to the metal is assumed), stays instead unless it's over 0.2 eV uphill in free energy, with that H adsorbed or gone as H₂ at 0.1 Pa, and always where we lack the H's energy. The layer is then taken to be complete, unless heat removes one of its molecules, or takes one over the top of a scission on a metal (other than a β hydrogen's), within a second, which may only thin it, and the precursor then has no rate. Nor has it where a form that wouldn't last crosses such a top, or loses one of two fragments other than H, sooner than it returns to the gas. Otherwise, where no form stays the surface is taken to be clean, though a few molecules may still break there, and where only another form does, whose layer wasn't calculated, the precursor has no rate. A layer is full by our own cut-off on what a further molecule gains, and a missing molecule's site is as it was before the inhibitor came. Further bonds, cross-links and reactions of a molecule's leftover ligands are left out, and only a few sorts of loss were searched. A form that has given off a by-product is assumed not to return, though on a hydroxylated oxide it might, by taking a neighbouring OH's proton.", "the_inhibitor's_fate": {"H-terminated SiGe": {"r²SCAN+rVV10": ["reacts too slowly to stay", "reacts too slowly to stay", "reacts too slowly to stay"], "rev-vdW-DF2": ["reacts too slowly to stay", "reacts too slowly to stay", "reacts too slowly to stay"], "optB88-vdW": ["reacts too slowly to stay", "reacts too slowly to stay", "reacts too slowly to stay"], "HSE06-D3(BJ)": ["reacts too slowly to stay", "reacts too slowly to stay", "reacts too slowly to stay"], "ωB97M-V": ["reacts too slowly to stay", "reacts too slowly to stay", "reacts too slowly to stay"]}, "SiO₂": {"r²SCAN+rVV10": ["stays", "stays", "is thinned by heat"], "rev-vdW-DF2": ["stays", "stays", "is thinned by heat"], "optB88-vdW": ["stays", "stays", "is thinned by heat"], "HSE06-D3(BJ)": ["stays", "stays", "is thinned by heat"], "ωB97M-V": ["stays", "stays", "is thinned by heat"]}}, "log10_of_the_precursor's_uptake_on_H-terminated SiGe_over_that_on_SiO₂": {"without the inhibitor": {"r²SCAN+rVV10": [-10.0, -6.9, "-6.1 to -3.5"], "rev-vdW-DF2": [-7.6, "-5.8 to -4.1", "-4.5 to -1.0"], "optB88-vdW": [-9.9, "-7.6 to -5.9", "-6.0 to -2.6"], "HSE06-D3(BJ)": [-9.8, "-7.5 to -6.0", "-6.0 to -2.6"], "spread": [2.4, 2.8]}}, "at_250_C": {"the inhibitor": "By r²SCAN+rVV10, on H-terminated SiGe the inhibitor reacts too slowly to stay, and on SiO₂ it stays. On SiO₂ the inhibitor's own barrier is rough, as its top is no saddle. On SiO₂ heat removes a better-held molecule of the layer in very roughly 10^1 s (C₃H₉OSi* + H* → C₃H₁₀OSi, +2.2 eV), but that uses up the acidic H, and so only thins it. What that leaves can differ from the calculated gap. On SiO₂ one more molecule would still lower the free energy, by about 0.5 eV. On SiO₂ our full layer is denser than most measured trimethylsilyl layers on silica, so a real one may block far less.", "without the inhibitor": "By r²SCAN+rVV10, on H-terminated SiGe the precursor is taken up by reacting (Ge–H* + Ru(tmm)(CO)₃ → Ge–Ru(CO)₃(tmm·H)*), at under 10^-10 s⁻¹. On H-terminated SiGe the top is approximate, so the rate is rough. On H-terminated SiGe part of that reaction's way has no calculated top, so the rate may be too high. On H-terminated SiGe every H is taken to stay, but some may leave as H₂ at this temperature, and the uptake at the freed atoms, which is left out, could be far faster and so overturn any lead of the other face's. On SiO₂ the precursor is taken up by reacting (O–H* + Ru(tmm)(CO)₃ → O–Ru(CO)₃(tmm·H)*), at about 10^-4 s⁻¹. Its calculated uptake is at least tenfold faster on SiO₂ by all 4 methods."}}}